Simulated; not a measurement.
{"material": "AlN with Be on 4.17% of the cation sites and Sn on 4.17% of the cation sites, stress-free", "wanted": "its permittivity, stiffness and piezoelectric constants", "series": ["AlN with 2 Be on cation sites and 2 X on cation sites, in a cell of 48 formula units, stress-free: the element X changes", "AlN with 2 X on cation sites and 2 Sn on cation sites, in a cell of 48 formula units, stress-free: the element X changes", "AlN with n Be on cation sites and n Sn on cation sites, in a cell of 48 formula units, stress-free: the number n changes"], "method": "Plane-wave PAW DFT in our DFT code, at 0 K, in a neutral periodic cell of 48 formula units, Al44Be2Sn2N48, with a smooth cutoff centred at 570 eV (510 in HSE06). Structures were searched with the learned potential PET-MAD, and relaxed on the forces of r²SCAN+rVV10. The cations are in one fixed quasi-random arrangement. The cell's a and c are relaxed, and it keeps its hexagonal shape. Values in r²SCAN, PBEsol, LDA and HSE06 are each relaxed again in that functional, on its own lattice. Gaps are between the last filled and the first empty level on four k-points that include Γ, after a search for lower electronic states. Optical permittivities and Born charges are by perturbation theory, on k-points that our DFT code refines. The ions' harmonic response, the stiffness and the Berry phases are by finite differences on the k-point (¼, ¼, ¼), and in HSE06 on those four points.", "definitions": "Permittivities are relative and at fixed strain, stiffnesses are at fixed field, and piezoelectric constants are the proper ones. All are those of one domain, with no part from moving walls, hopping defects or a change of phase. Axis 3 is c, from a cation to the anion that it bonds along c, and the tensors are averaged about it. d33f = e33/C33 and e31f = e31 − e33·C13/C33 are a clamped film's, kt² = e33²/(e33² + ε₀·ε33·C33), and the sound speed is the longitudinal one at open circuit. The effective polar frequency is that at which one vibration with all the Born charges' strength would give the ions' part of the permittivity. The shifts are means along axis 3, for a field or a strain along it, and linearity is tested only there. Coordinations are Hoppe's effective ones.", "known_errors": ["Mean errors of r²SCAN+rVV10 against measurements at room temperature, with marks that were set beforehand: undoped wurtzites' stiffness, 5% on 15 values (mark 10%); undoped wurtzites' piezoelectric constants, 17% on 6 values (mark 20%); undoped wurtzites' static permittivity, 8% on 5 values (mark 15%); AlScN's stiffness, 5% on 14 values (mark 10%) and 8% on 6 changes with doping (mark 50%); AlScN's piezoelectric constants e, 10% on 11 values (mark 20%) and 22% on 2 changes with doping (mark 50%); AlScN's piezoelectric constants d, 13% on 7 values (mark 30%); d33 in wurtzite alloys other than AlScN, 57% on 4 values (mark 30%), which misses; their gain in d33, 37% on 6 changes with doping (mark 50%); AlN alloys' coupling, 36% on 7 values (mark 30%) and 65% on 2 changes with doping (mark 50%), which misses; AlN alloys' sound speed, 6% on 5 values (mark 7%) and 20% on 3 changes with doping (mark 50%); AlN alloys' static permittivity, 19% on 8 values (mark 20%); wurtzites' optical permittivity, 12% on 11 values (mark 10%) and 37% on 5 changes with doping (mark 50%), which misses.", "For AlN and its alloys alone, the sizes were off by these amounts: static permittivity −35 to +15% (9 values); constants e −13 to +24% (14 values); constants d −22 to +28% (9 values); coupling −4 to +94% (7 values); stiffness −16 to +14% (19 values); optical permittivity −6 to −3% (3 values).", "Most alloys' measured values are films' or resonators', and laboratories differ by up to about half, so that error may not all be the method's. Strained films, GaN's piezoelectric constants and hosts other than AlN, GaN and ZnO weren't checked against measurements.", "Against denser k-meshes, in three alloys, the semilocal permittivities, stiffnesses and e33 moved by 0.2% at most, and the shears' e by under 2%.", "In 8 polar cells VASP, along our DFT code's patterns of shifts, differed on average by 12.6% in the ions' part of ε33, 1.2% in e33 and 0.3% in C33.", "In 12 nitride alloys, the standard deviation between two or three quasi-random arrangements was 0 to 8% in e33, 1 to 12% in d33f and 0 to 5% in ε33."], "phases": {"wurtzite": {"static_permittivity_33": {"r²SCAN+rVV10": 9.52, "r²SCAN": 9.55, "PBEsol": 10.18, "LDA": 9.9, "HSE06": 9.48}, "static_permittivity_11": {"r²SCAN+rVV10": 8.11, "r²SCAN": 8.14, "PBEsol": 8.62, "LDA": 8.4, "HSE06": 8.07}, "optical_permittivity_33": {"r²SCAN+rVV10": 4.52, "r²SCAN": 4.51, "PBEsol": 4.93, "LDA": 4.83, "HSE06": 4.43}, "optical_permittivity_11": {"r²SCAN+rVV10": 4.32, "r²SCAN": 4.3, "PBEsol": 4.69, "LDA": 4.59, "HSE06": 4.24}, "e33_C_per_m2": {"r²SCAN+rVV10": 1.5, "r²SCAN": 1.45, "PBEsol": 1.57, "LDA": 1.63, "HSE06": 1.52}, "e31_C_per_m2": {"r²SCAN+rVV10": -0.59, "r²SCAN": -0.56, "PBEsol": -0.63, "LDA": -0.65, "HSE06": -0.59}, "e15_C_per_m2": {"r²SCAN+rVV10": -0.31, "r²SCAN": -0.29, "PBEsol": -0.34, "LDA": -0.36, "HSE06": -0.31}, "d33_pm_per_V": {"r²SCAN+rVV10": 5.2, "r²SCAN": 5.0, "PBEsol": 6.1, "LDA": 6.0, "HSE06": 5.3}, "d31_pm_per_V": {"r²SCAN+rVV10": -2.1, "r²SCAN": -2.0, "PBEsol": -2.5, "LDA": -2.5, "HSE06": -2.2}, "d15_pm_per_V": {"r²SCAN+rVV10": -2.6, "r²SCAN": -2.4, "PBEsol": -3.2, "LDA": -3.2, "HSE06": -2.6}, "d33f_pm_per_V": {"r²SCAN+rVV10": 3.98, "r²SCAN": 3.86, "PBEsol": 4.53, "LDA": 4.5, "HSE06": 4.07}, "e31f_C_per_m2": {"r²SCAN+rVV10": -1.01, "r²SCAN": -0.96, "PBEsol": -1.1, "LDA": -1.15, "HSE06": -1.03}, "thickness_coupling_kt2_percent": {"r²SCAN+rVV10": 6.6, "r²SCAN": 6.2, "PBEsol": 7.3, "LDA": 7.7, "HSE06": 6.8}, "C33_GPa": {"r²SCAN+rVV10": 376, "r²SCAN": 375, "PBEsol": 347, "LDA": 363, "HSE06": 373}, "C11_GPa": {"r²SCAN+rVV10": 396, "r²SCAN": 395, "PBEsol": 367, "LDA": 385, "HSE06": 395}, "C12_GPa": {"r²SCAN+rVV10": 137, "r²SCAN": 134, "PBEsol": 132, "LDA": 140, "HSE06": 137}, "C13_GPa": {"r²SCAN+rVV10": 106, "r²SCAN": 104, "PBEsol": 105, "LDA": 111, "HSE06": 108}, "C44_GPa": {"r²SCAN+rVV10": 118, "r²SCAN": 119, "PBEsol": 107, "LDA": 112, "HSE06": 119}, "sound_speed_along_c_km_per_s": {"r²SCAN+rVV10": 10.71, "r²SCAN": 10.7, "PBEsol": 10.37, "LDA": 10.52, "HSE06": 10.68}, "gap_eV": {"r²SCAN+rVV10": 3.97, "r²SCAN": 3.98, "PBEsol": 3.32, "LDA": 3.51, "HSE06": 4.83}, "lattice_constants_A": {"r²SCAN+rVV10": [3.11, 4.985], "r²SCAN": [3.113, 4.992], "PBEsol": [3.118, 4.994], "LDA": [3.093, 4.956], "HSE06": [3.11, 4.979]}, "what_explains_them_in_r²SCAN+rVV10": {"c_over_a": 1.603, "mean_u": 0.3813, "least_and_most_buckling_of_a_column_A": [0.5, 0.65], "volume_per_cation_site_A3": 20.87, "density_g_per_cm3": 3.505, "by_element": {"Al": {"coordination": 4.0, "bond_A": 1.889, "bader_charge_e": 2.5, "born_charge_11_33_e": [2.54, 2.7], "shift_against_N_pm_per_MV_per_cm": 0.21, "shift_against_N_pm_per_percent_of_strain": 0.93}, "Be": {"coordination": 4.0, "bond_A": 1.831, "bader_charge_e": 1.73, "born_charge_11_33_e": [1.83, 1.82], "shift_against_N_pm_per_MV_per_cm": 0.25, "shift_against_N_pm_per_percent_of_strain": 0.07}, "Sn": {"coordination": 4.0, "bond_A": 2.036, "bader_charge_e": 2.04, "born_charge_11_33_e": [3.12, 3.4], "shift_against_N_pm_per_MV_per_cm": 0.28, "shift_against_N_pm_per_percent_of_strain": 1.5}, "N": {"coordination": 4.0, "bond_A": 1.892, "bader_charge_e": -2.45, "born_charge_11_33_e": [-2.53, -2.69]}}, "effective_polar_frequency_11_33_per_cm": [657, 608], "ions'_part_of_the_permittivity_33": {"linear": 5.0, "between fields of ±1 MV/cm": 4.99}, "with_the_ions_clamped": {"e33_C_per_m2": -0.44, "C33_GPa": 471}, "ions'_part_of_e33_C_per_m2": {"linear": 1.94, "between strains of ±0.5%": 1.94}}}}, "changes": {"from": "AlN, stress-free", "the wurtzite phase's static permittivity along c": {"r²SCAN+rVV10": 0.37, "r²SCAN": 0.38, "PBEsol": 0.39, "LDA": 0.37, "HSE06": 0.33, "methods_agree_on_the_sign": "yes"}, "the wurtzite phase's e33, in C/m²": {"r²SCAN+rVV10": -0.01, "r²SCAN": -0.01, "PBEsol": -0.02, "LDA": -0.01, "HSE06": -0.01, "methods_agree_on_the_sign": "too close to tell"}, "the wurtzite phase's d33 with its plane clamped, in pm/V": {"r²SCAN+rVV10": 0.06, "r²SCAN": 0.05, "PBEsol": 0.05, "LDA": 0.07, "HSE06": 0.05, "methods_agree_on_the_sign": "too close to tell"}, "the wurtzite phase's thickness coupling kt², in %": {"r²SCAN+rVV10": -0.2, "r²SCAN": -0.2, "PBEsol": -0.3, "LDA": -0.2, "HSE06": -0.3, "methods_agree_on_the_sign": "yes"}, "the wurtzite phase's C33, in GPa": {"r²SCAN+rVV10": -8, "r²SCAN": -9, "PBEsol": -7, "LDA": -8, "HSE06": -8, "methods_agree_on_the_sign": "yes"}}, "r²SCAN+rVV10_structure_of_the_wurtzite_phase": {"cell_A": [[9.329, 0.0, 0.0], [0.0, 10.772, 0.0], [0.0, 0.0, 9.97]], "fractional_positions": {"Al": "0.0012 0.0002 0.9986; 0.1675 0.2481 0.9992; 0.0011 0.1659 0.2494; 0.1651 0.4147 0.2444; 0.0030 0.9998 0.4998; 0.1670 0.2420 0.5002; 0.0000 0.1663 0.7493; 0.1660 0.4141 0.7555; 0.9991 0.5001 0.9997; 0.1657 0.7522 0.9992; 0.0048 0.6671 0.2512; 0.1687 0.9196 0.2539; 0.9966 0.4997 0.5015; 0.1664 0.7579 0.5007; 0.0015 0.6663 0.7498; 0.1699 0.9194 0.7457; 0.3326 0.0013 0.9975; 0.4988 0.2495 0.9949; 0.3329 0.1645 0.2535; 0.4992 0.4093 0.2435; 0.5003 0.2429 0.5039; 0.3355 0.1676 0.7454; 0.3357 0.4984 0.9965; 0.4980 0.7539 0.9939; 0.3287 0.6687 0.2450; 0.4955 0.9238 0.2546; 0.4972 0.7600 0.5061; 0.3335 0.6676 0.7554; 0.4973 0.9214 0.7462; 0.6661 0.0007 0.9988; 0.8337 0.2489 0.9988; 0.6663 0.1657 0.2490; 0.8360 0.4120 0.2500; 0.6644 0.0004 0.5000; 0.8334 0.2483 0.5002; 0.6644 0.1700 0.7491; 0.8313 0.4155 0.7501; 0.6648 0.4957 0.9894; 0.8358 0.7518 0.9936; 0.8358 0.9216 0.2508; 0.6689 0.4947 0.5108; 0.8363 0.7522 0.5061; 0.6644 0.6640 0.7511; 0.8327 0.9188 0.7497", "Be": "0.3327 0.0024 0.5039; 0.5023 0.4121 0.7587", "Sn": "0.3360 0.4975 0.5055; 0.6659 0.6659 0.2495", "N": "0.0016 0.0007 0.1897; 0.1671 0.2489 0.1898; 0.9985 0.1655 0.4395; 0.1564 0.4102 0.4357; 0.9997 0.9999 0.6901; 0.1657 0.2507 0.6901; 0.0002 0.1664 0.9399; 0.1655 0.4161 0.9447; 0.9986 0.5011 0.1909; 0.1654 0.7524 0.1899; 0.0008 0.6671 0.4419; 0.1708 0.9210 0.4424; 0.0008 0.4993 0.6912; 0.1680 0.7494 0.6905; 0.0010 0.6663 0.9399; 0.1667 0.9169 0.9381; 0.3318 0.0012 0.1875; 0.4989 0.2456 0.1874; 0.3340 0.1633 0.4425; 0.5125 0.4096 0.4337; 0.3333 0.0020 0.6849; 0.5003 0.2561 0.6923; 0.3323 0.1665 0.9375; 0.4990 0.4148 0.9379; 0.3343 0.5002 0.1921; 0.4893 0.7580 0.1853; 0.3344 0.6767 0.4359; 0.4967 0.9208 0.4426; 0.3373 0.4977 0.7087; 0.4987 0.7509 0.6944; 0.3322 0.6673 0.9439; 0.4997 0.9189 0.9378; 0.6665 0.9987 0.1904; 0.8342 0.2480 0.1899; 0.6682 0.1658 0.4393; 0.8326 0.4166 0.4405; 0.6670 0.0017 0.6902; 0.8339 0.2498 0.6900; 0.6673 0.1666 0.9401; 0.8351 0.4155 0.9399; 0.6677 0.4879 0.1829; 0.8446 0.7557 0.1859; 0.6649 0.6659 0.4556; 0.8334 0.9157 0.4409; 0.6619 0.4969 0.6974; 0.8330 0.7498 0.6945; 0.6663 0.6671 0.9442; 0.8335 0.9180 0.9400"}}, "run_times": ["one phase's search with PET-MAD, and its r²SCAN+rVV10 relaxations in our DFT code, 2 runs (96 atoms): 74 to 350 s each on 8 vCPUs (AMD EPYC, Intel Xeon).", "r²SCAN+rVV10 relaxations and responses to fields and strains, for 1 phase, in our DFT code (96 atoms): 596 s on 16 vCPUs (AMD EPYC).", "the phases relaxed again in r²SCAN, in our DFT code, with steps from PET-MAD (96 atoms): 68 s on 8 vCPUs (Intel Xeon).", "r²SCAN relaxations and responses to fields and strains, for 1 phase, in our DFT code (96 atoms): 403 s on 16 vCPUs (AMD EPYC).", "the phases relaxed again in PBEsol, in our DFT code, with steps from PET-MAD (96 atoms): 28 s on 8 vCPUs (AMD EPYC).", "PBEsol relaxations and responses to fields and strains, for 1 phase, in our DFT code (96 atoms): 452 s on 16 vCPUs (Intel Xeon).", "the phases relaxed again in LDA, in our DFT code, with steps from PET-MAD (96 atoms): 66 s on 8 vCPUs (Intel Xeon).", "LDA relaxations and responses to fields and strains, for 1 phase, in our DFT code (96 atoms): 290 s on 16 vCPUs (AMD EPYC).", "HSE06 relaxations and responses to fields and strains, for 1 phase, in our DFT code (96 atoms): 3,444 s on 16 vCPUs (AMD EPYC)."]}